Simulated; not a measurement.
{"formula": "Mn2AgAu6", "space_group": "C2/m", "property": "plasma frequency and Fermi velocity", "method": {"name": "r²SCAN", "program": "The DFT code and BoltzTraP2 26.3.1", "known_error": "In our tests on 28 metals, its plasma frequencies missed the measured ones by 13% in the median and were mostly too high, most of all in the magnets Fe and FeSn, at 1.7 and 2.6 times the measured."}, "notes": ["BoltzTraP2 interpolated the bands from 3984 irreducible k-points. The sums over the Fermi surface are at 300 K, without spin–orbit coupling. The plasma frequency is Drude's, unscreened. All electrons are taken to have one mean free path λ, which isn't calculated. Correlations that make electrons heavier are left out.", "These are the figures of the magnetic order that is given, and can change much with that order.", "The remaining notes are on the crystal's structure and ground state.", "r²SCAN can give a metal moments that are too large, or that the real one lacks, and can choose the wrong order."], "structure": {"cell": {"a": 12.405, "b": 3.995, "c": 6.523, "beta": 108.56}, "sites": [["Mn", "4i", 0.4407, 0, 0.6621], ["Ag", "2a", 0, 0, 0], ["Au", "4i", 0.1045, 0, 0.6638], ["Au", "4i", 0.2185, 0, 0.3354], ["Au", "4i", 0.3377, 0, -0.0005]], "relaxed_in": "r²SCAN", "starting_structure": "a calculated one from the Alexandria database"}, "values": {"plasma_frequency_eV": 4.63, "rms_fermi_velocity_1e5_m_per_s": 6.8, "resistivity_times_mean_free_path_1e-16_ohm_m2": 16.9, "lowest_plasma_frequency_eV": 3.95, "highest_plasma_frequency_eV": 5.0, "resistivity_times_mean_free_path_along_best_axis_1e-16_ohm_m2": 14.8, "resistivity_times_mean_free_path_along_worst_axis_1e-16_ohm_m2": 23.3}, "ground_state": {"method": "r²SCAN", "program": "dft", "energy_above_hull_meV_per_atom": 41, "magnetic_order": "antiferromagnetic"}, "notes_on_the_results": {"notes": ["The plasma frequency is 5.00 eV at 2° from the normal to the ab plane, 4.86 along b and 3.95 at 2° from a, with a root mean square of 4.63. On their own k-mesh, these sums have 0.30 states per eV and atom at the Fermi level.", "The resistivity times λ is 14.8 × 10⁻¹⁶ Ω m² along b, 14.9 at 2° from the normal to the ab plane and 23.3 at 2° from a, with a harmonic mean of 16.9."]}, "run_times": {"this_property": ["r²SCAN single point with band energies, 31 runs (18 atoms, 308 k-points, spin-polarised): from 78 s (bands at 160 k-points) to 4.3 min (bands at 278 k-points) on 16 vCPUs (Intel Xeon), summing to 80 min.", "BoltzTraP2, band interpolation and Boltzmann transport, 4 runs (18 atoms, 14 bands): from 6 s (75 irreducible k-points) to 17 s (1,386 irreducible k-points) on 4 vCPUs (Intel Xeon), summing to 43 s.", "BoltzTraP2, band interpolation and Boltzmann transport (18 atoms, 14 bands, 3,984 irreducible k-points): 45 s on 32 vCPUs (Intel Xeon).", "Together these used 22 vCPU-hours."]}}